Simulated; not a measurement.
{"formula": "Os", "space_group": "P6_3/mmc", "property": "relaxed structure and ground state", "method": {"name": "MS2", "program": "VASP 6.6.1", "in_general": "The crystal is relaxed with density functional theory in VASP, a plane-wave PAW code, using MS2, a meta-GGA functional, with spin. DFT starts from a learned potential's guess (PET-MAD or PET-OMat) where that lies near the starting structure, and from the starting structure too where the guess goes far. A few collinear magnetic orders are tried wherever a moment survives, and the relaxation keeps the starting symmetry unless such an order lowers it. All this is at 0 K, for perfectly ordered crystals, without zero-point energy, spin–orbit coupling, a Hubbard U or long-range dispersion forces. VASP gives the energies, forces and stresses, and our own optimiser moves the atoms and the cell, with the stress corrected for the finite cutoff. In our tests, runs on one structure settled in states up to 0.17 eV per atom apart, and volumes were up to 8% too small."}, "values": {"volume_Å3_per_atom": 13.8, "density_g_per_cm3": 22.9, "formation_energy_eV_per_atom": 0.0, "band_gap_eV": 0.0, "magnetic_order": "none"}, "structure": {"cell": {"a": 2.722, "c": 4.299}, "sites": [["Os", "2c", "1/3", "2/3", 0.25]], "relaxed_in": "MS2", "starting_structure": "a measured one from the Crystallography Open Database", "before_relaxation": {"space_group": "P6_3/mmc", "cell": {"a": 2.734, "c": 4.32}, "sites": [["Os", "2c", "1/3", "2/3", 0.25]]}}, "measured": ["Measured at an unlisted temperature: a = 2.734 Å and c = 4.320 Å (Zapiski Vserossijskogo Mineralogicheskogo Obshchestva 127, 41, 1998; COD 9017843). The relaxed volume is 1.4% smaller."], "notes_on_the_results": {"notes": ["Relaxed Os: space group P6_3/mmc, 2 atoms in the primitive cell, 13.80 Å³ per atom, 22.90 g/cm³", "Neighbours: Os has 12 Os (6 at 2.66 and 6 at 2.72 Å) [anticuboctahedron].", "Formation energy: 0.000 eV per atom, from hcp Os (space group P6_3/mmc).", "Magnetism: no moments. No lower state came from starting with parallel spins.", "Band gap (MS2): none, so it is a metal. The density of states at the Fermi level, averaged over about 0.1 eV, is 0.57 per eV per atom."]}, "run_times": {"this_calculation": ["VASP, MS2 single point, 3 runs (2 atoms, light settings): from 17 s (1,764 k-points) to 54 s (1,764 k-points, spin-polarised) on 4 vCPUs (AMD EPYC), summing to 91 s.", "The learned potential PET-OMat, finite-difference Hessian to precondition DFT's relaxation, 2 runs (2 atoms): 8 to 9 s each on 4 vCPUs (AMD EPYC).", "VASP, MS2 relaxation (2 atoms, 2,025 k-points, 2 steps): 48 s on 4 vCPUs (AMD EPYC).", "VASP, MS2 relaxation (2 atoms, 5,200 k-points, 2 steps): 45 s on 16 vCPUs (AMD EPYC).", "VASP, MS2 single point with band energies (2 atoms, 1,764 k-points, bands at 300 k-points): 56 s on 4 vCPUs (AMD EPYC).", "Together these used 26 vCPU-minutes."]}}